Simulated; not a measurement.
{"formula": "Ti3Ni4Ga", "space_group": "P4/mmm", "property": "Bader charges", "method": {"name": "r²SCAN, with Bader's analysis of the density", "program": "our DFT code", "known_error": "In our tests on over 100 crystals, our DFT code's and VASP's mean charges of an element differed by 0.01 e in the median, and by about 0.3 e at most, in perchlorates, where our DFT code's match a calculation with all the electrons."}, "notes": ["A Bader charge is not an oxidation state: in a salt it's usually smaller, and in an alloy it also counts how the atoms share the space.", "Our own script averages the atoms' charges, and gives any maximum of the density on a bond between two like atoms of a non-metal or metalloid to those atoms.", "Electrons between the atoms, as in an electride, count as an atom's unless the density has a maximum there."], "structure": {"cell": {"a": 4.209, "c": 5.863}, "sites": [["Ti", "1a", 0, 0, 0], ["Ti", "1b", 0, 0, 0.5], ["Ti", "1c", 0.5, 0.5, 0], ["Ni", "4i", 0, 0.5, 0.2435], ["Ga", "1d", 0.5, 0.5, 0.5]], "relaxed_in": "r²SCAN", "starting_structure": "a calculated one from the Alexandria database"}, "values": {"mean_charges_e": {"Ti": 1.37, "Ni": -1.02, "Ga": -0.03}, "mean_basin_volumes_Å3": {"Ti": 9.7, "Ni": 15.1, "Ga": 14.2}}, "ground_state": {"method": "r²SCAN", "program": "our DFT code", "energy_above_hull_meV_per_atom": 85, "magnetic_order": "none"}, "run_times": {"this_property": ["Our DFT code, r²SCAN single point with Bader charges (8 atoms, 864 k-points): 27 s on 4 vCPUs (AMD EPYC)."]}}